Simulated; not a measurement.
{"formula": "Cs2KCrF6", "space_group": "Fm-3m", "property": "electronic permittivity and Born charges", "method": {"name": "HSE06 perturbation theory, with the ions held, on the structure from r²SCAN+U (U = 1 eV on Cr), in its magnetic order", "program": "dft", "known_error": "In our tests of HSE06 on 15 magnetic insulators, beside four in which it gave no value or didn't finish, the electronic permittivity was typically 6% from the measured one, and no crystal's mean error was much over 10%, except in two compounds of Eu, whose values were 20 and 51% too high."}, "notes": ["The indices and the reflectance, at normal incidence, hold well below the gap and above the vibrations, and the polarisability is by Clausius and Mossotti's relation.", "Tensors have x along a and y in the plane of a and b, and a Born tensor is that of the atom at its site's listed position, with a row for each direction of the field.", "The structure's stability wasn't tested in HSE06.", "The remaining notes are on the crystal's structure and ground state.", "In our tests on five chlorides and bromides, the gap in r²SCAN with a U was up to 1.5 eV too narrow. We have tested no fluoride, whose gap may be several eV too narrow.", "r²SCAN+U can choose the wrong magnetic order, or give one to a crystal that really has none."], "caution": "The crystal's structure or ground state is in some doubt; see the notes after the results.", "structure": {"cell": {"a": 8.994}, "sites": [["Cs", "8c", 0.25, 0.25, 0.25], ["K", "4a", 0, 0, 0], ["Cr", "4b", 0.5, 0.5, 0.5], ["F", "24e", 0.2861, 0, 0]], "relaxed_in": "r²SCAN+U (U = 1 eV on Cr)", "starting_structure": "a measured one from the Crystallography Open Database"}, "values": {"electronic_permittivity": 2.25, "refractive_index": 1.5, "principal_refractive_indices": [1.499, 1.499, 1.499], "birefringence": 0.0, "reflectance_below_the_gap": 0.04, "electronic_polarisability_Å3_per_formula_unit": 12.7, "electronic_permittivity_tensor": [[2.25, 0, 0], [0, 2.25, 0], [0, 0, 2.25]], "born_charges_e": [{"site": "Cs", "mean": 1.34}, {"site": "K", "mean": 1.3}, {"site": "Cr", "mean": 2.94}, {"site": "F", "mean": -1.15, "tensor": [[-1.66, 0, 0], [0, -0.9, 0], [0, 0, -0.9]]}]}, "ground_state": {"method": "r²SCAN+U", "program": "dft", "energy_above_hull_meV_per_atom": 0, "magnetic_order": "ferromagnetic", "kind_of_order_is_decided_in_this_method": false}, "notes_on_the_results": {"notes": ["The remaining notes are on the crystal's structure and ground state.", "The magnetic order is undecided, since the lowest states are too close to rank with confidence."]}, "run_times": {"this_property": ["HSE06 single point (10 atoms, 16 k-points, spin-polarised): 15 s on 16 vCPUs (Intel Xeon).", "HSE06 DFPT permittivity and Born charges with their ground state (10 atoms, 16 k-points, further k-points of its own for the field's response, spin-polarised): 73 s on 16 vCPUs (AMD EPYC).", "Together these used 23 vCPU-minutes."]}}